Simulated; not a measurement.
{"formula": "Mn2NbAl", "space_group": "Fm-3m", "property": "surface energy and work function", "of": {"face": "(1 0 0)", "terminations": ["2 Mn, with NbAl at 1.56 Å beneath it as cut", "NbAl, with 2 Mn at 1.55 Å beneath it as cut"]}, "method": {"name": "r²SCAN on a slab", "program": "dft", "known_error": "In our r²SCAN tests on four faces of Fe and Ni, work functions were 0.25 to 1.0 eV too low, and Fe's mean surface energy matched measurement; other magnets' are untested."}, "notes": ["The slab was started in the crystal's magnetic order, and no other was tried at the face.", "The surface stress is rough: in our test on one face of a metal, it went from 0.8 to 1.9 N/m with the mesh and the thickness.", "The moments are sizes, for each element's outermost atoms, however deep those lie. Each is within a sphere whose radius is about 0.4 of its atom's shortest bond, so a change in that bond at the face changes the value by that alone.", "The cut breaks 20.7 Mn–Al (2.69 Å), 20.7 Mn–Nb (2.69 Å), 10.3 Mn–Mn (3.11 Å) and 10.3 Nb–Al (3.11 Å) bonds per nm², for the two new faces together.", "The slab's two sides differ, so its energy and stress are their means, and any pair of numbers is in the order of the terminations.", "The slab is bare and stoichiometric. A learned potential (PET-OMat) chose its cut and starting positions, from which r²SCAN relaxed it, with its middle held. A reconstruction may have been missed, and no other thickness was tried.", "The remaining notes are on the crystal's structure and ground state.", "r²SCAN can give a metal moments that are too large, or that the real one lacks, and can choose the wrong order.", "r²SCAN's large moments on Mn made several metals' volumes over 5% too large in our tests."], "values": {"mean_surface_energy_J_per_m2": 1.96, "work_function_eV": [3.71, 3.8], "mean_tensile_surface_stress_averaged_over_directions_N_per_m": 2.7, "outer_atoms_move_out_from_slab_middle_A": [{"Mn": 0.06}, {"Al": -0.09, "Nb": -0.04}], "moment_within_spheres_of_topmost_atoms_μB": [{"Mn": 4.01, "Nb": 1.08}, {"Mn": 3.12, "Nb": 1.26}], "their_moment_within_spheres_in_the_crystal_μB": [{"Mn": 3.3, "Nb": 0.99}, {"Mn": 3.3, "Nb": 0.99}]}, "structure": {"cell": {"a": 6.22}, "sites": [["Mn", "8c", 0.25, 0.25, 0.25], ["Nb", "4a", 0, 0, 0], ["Al", "4b", 0.5, 0.5, 0.5]], "relaxed_in": "r²SCAN", "starting_structure": "a calculated one from the Open Quantum Materials Database", "slab": {"atoms": 16, "thickness_A": 12.4, "surface_cell": {"a": 4.4, "b": 4.4, "gamma": 90.0}}}, "ground_state": {"method": "r²SCAN", "program": "dft", "energy_above_hull_meV_per_atom": 0, "magnetic_order": "ferrimagnetic"}, "run_times": {"this_property": ["The learned potential PET-OMat, first guess at the structure, which DFT may not use (4 atoms): 9 s on 4 vCPUs (AMD EPYC).", "The learned potential PET-OMat, screening and relaxations of candidate slabs, 3 runs (at most 96 atoms): from 17 s (1 face) to 2.0 min (8 faces) on 16 vCPUs (AMD EPYC), summing to 2.6 min.", "r²SCAN relaxation in a fixed cell, 3 runs (spin-polarised, cell with vacuum, 5 steps): from 19 s (16 atoms, 81 k-points) to 28 s (20 atoms, 54 k-points) on 16 vCPUs, summing to 69 s.", "r²SCAN single point, 3 runs (spin-polarised, cell with vacuum): from 14 s (12 atoms, 169 k-points) to 49 s (16 atoms, 169 k-points) on 16 vCPUs, summing to 91 s.", "r²SCAN single point, 3 runs (4 atoms, spin-polarised): from 54 s (3,211 k-points) to 1.8 min (3,510 k-points) on 4 vCPUs (AMD EPYC), summing to 3.6 min.", "Together these used 1.7 vCPU-hours.", "These runs were for 3 cuts of its faces together."]}}